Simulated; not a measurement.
{"formula": "CaIrInGa", "space_group": "Cmc2_1", "property": "electric field gradients and quadrupole couplings", "method": {"name": "r²SCAN", "program": "dft", "known_error": "These runs use's own PAW data, which differ from the ground state's."}, "notes": ["The gradients are for atoms at rest. Vzz is the tensor's principal value of largest size. A coupling is the size of eQVzz/h, for the isotope's tabulated quadrupole moment Q (Stone, IAEA, INDC(NDS)-0833, 2021).", "Spin–orbit coupling is left out, which can move the gradients at and beside Ir and In. In our tests it moved some heavy elements' by next to nothing, and Bi's in Bi₂Se₃ by over half."], "caution": "Some of these results are doubtful; see the notes after them.", "structure": {"cell": {"a": 4.265, "b": 10.487, "c": 7.396}, "sites": [["Ca", "4a", 0, 0.0703, 0], ["Ir", "4a", 0, 0.2123, 0.474], ["In", "4a", 0, 0.3654, 0.1791], ["Ga", "4a", 0, 0.3332, 0.7843]], "relaxed_in": "r²SCAN", "starting_structure": "a calculated one from the Open Quantum Materials Database"}, "values": {"sites": {"Ca": {"Vzz_1e21_V_per_m2": -3.35, "asymmetry": 0.93, "isotope": "43Ca", "quadrupole_coupling_size_MHz": 3.31, "highest_NQR_line_MHz": 0.644}, "Ir": {"Vzz_1e21_V_per_m2": 9.55, "asymmetry": 0.17, "Vzz_axis": "at 76° to its shortest bond (to Ga)", "isotope": "191Ir", "quadrupole_coupling_size_MHz": 189, "highest_NQR_line_MHz": 94.7}, "In": {"Vzz_1e21_V_per_m2": 9.7, "asymmetry": 0.11, "isotope": "115In", "quadrupole_coupling_size_MHz": 181, "highest_NQR_line_MHz": 30.1}, "Ga": {"Vzz_1e21_V_per_m2": 8.45, "asymmetry": 0.03, "isotope": "69Ga", "quadrupole_coupling_size_MHz": 34.9, "highest_NQR_line_MHz": 17.5}}}, "ground_state": {"method": "r²SCAN", "program": "dft", "energy_above_hull_meV_per_atom": 51, "magnetic_order": "none"}, "notes_on_the_results": {"notes": ["By Löwdin's projections in the DFT code, Ir's d orbitals hold 8.24 electrons, and dxy + dx²−y² − (dxz + dyz)/2 − dz² is −0.11, with z along the axis of Vzz. These counts move charge from anions to cations, so they compare only between sites with like neighbours, and to about 0.03 electron. A positive imbalance makes Vzz more positive, but uneven p orbitals, which aren't counted, often outweigh it.", "The gradient at Ir is less sure than the known error says.", "At Ca, In and Ga, a coarser mesh of k-points may change the gradient by up to a quarter, or by 0.04 × 10²¹ V/m² where it is small.", "Where the asymmetry is near 1, Vzz's sign and axis say little."]}, "run_times": {"this_property": ["r²SCAN single point with electric field gradients (8 atoms, 2,520 k-points): 2.1 min on 4 vCPUs (Intel Xeon).", "r²SCAN single point with electric field gradients on a coarser k-mesh as a check (8 atoms, 1,344 k-points): 45 s on 4 vCPUs (Intel Xeon).", "r²SCAN single point (8 atoms, 540 k-points): 39 s on 4 vCPUs (AMD EPYC).", "Together these used 14 vCPU-minutes."]}}